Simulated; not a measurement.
{"step": "Ir(acac)3* → Ir(acac)2* + acac*", "covered_by": "C2H5*, 5 in the cell, or 3.1 a nm²", "abbreviations": {"acac": "acetylacetonate, C5H7O2"}, "face": "Ir(111)", "about": "Part of a network of reactions for the thermal atomic layer deposition of Ir on itself. The slab was cut from the crystal at rev-vdW-DF2's lattice (a = 3.859 Å), and is 11.1 Å thick, with its lowest 67% of atoms held. In rev-vdW-DF2's tests of this slab with Cl, CO and an adatom, a finer k-mesh than the energies' moved an energy of adsorption by up to 0.02 eV (1.0%), a wider cell (where the site was the same) by 0.05 eV (2.3%), and more held layers by 0.06 eV (2.9%), where the percentages are of those energies' mean size.", "method": "Plane-wave PAW DFT in our DFT code. rev-vdW-DF2 made the structures and vibrations, from starts that learned potentials proposed, and r²SCAN+rVV10, optB88-vdW and RPBE are single points on those structures. optB88-vdW is close kin to rev-vdW-DF2, so their agreement shows little. RPBE has no dispersion, so it binds large fragments too weakly, to the slab and to each other. A star marks what is adsorbed. Energies are electronic, with no zero-point energy unless they say so. PET-MAD ran with D3 dispersion. The slab is Ir150, with its lowest 100 atoms held, in a cell of 1.61 nm² by 35 Å, with a dipole correction. Its k-mesh is 2×2 shifted for structures and 3×3 shifted for energies, which are extrapolated from a Gaussian smearing of 0.2 eV. Each energy had a search for lower electronic states. rev-vdW-DF2's also tested for a magnet, and the other methods have spin only where it found one. In a bond or a structure the slab's atoms are marked (s) and the layer's (l), and z is from the slab's highest atom under the layer alone. Atoms count as bonded within 1.22 times the sum of their covalent radii plus 0.1 Å, and hollows of different stacking aren't told apart. Wavenumbers are with the slab held still, so by the reduced mass the stretch of a bond to one of its atoms is too low, by up to about half where that atom is much the lighter. The layer is held still too, so the stretch of a heavy atom's bond to one of its light atoms can be several times too low. The layer's copies are spectators, and whatever the equation names is added to them. Every structure has that same count, which stay whole on the slab but are arranged anew, and its energy is taken against the layer alone, as its own search arranged it, which needn't be the lowest way. What is added can squeeze the spectators into the rest of a small cell, which can cost more than on a wide face at this coverage. Only a metal atom that is added, bare or in a complex, may bond to spectators, and not if one of its ligands is their like. Any other bond to one counts as another species, and so as another step. Whether such a layer would form, or last at a process's temperature, isn't tested here. Each reactant and product is at its lowest found, in a cell of its own with the whole layer. But Ir(acac)3* was sought by landing the free molecule, so a lower form may lie behind a barrier. A path may pass through such a form, and the values still count from the given one.", "the_layer_alone_in_rev-vdW-DF2": {"copies_by_their_bonds": {"C to 1 Ir": 5}}, "search": "The learned potential PET-MAD began 32 scans, tried tops in 96 further arrangements of the spectators, and refined the lowest. A further search put DFT's top on the clean face among the spectators. DFT tried only the lowest few paths, and a lower one may exist. Moves between sites, of the spectators too, are taken to be faster than the step.", "known_errors": ["Against 15 barriers of small molecules on Ru, Rh, Ir and NiAl, derived from measurements (three are those of functionals that match molecular beams, one of them RPBE), the mean absolute error was 0.41 eV (46% of the mean size) in rev-vdW-DF2, 0.50 (55%) in r²SCAN+rVV10, 0.35 (39%) in optB88-vdW and 0.16 (18%) in RPBE. On average rev-vdW-DF2 put the 7 from the gas 0.56 eV (77%) too low, the 5 splittings on the surface 0.29 eV (31%) too low and the 3 recombinations 0.28 eV (22%) too high. In rev-vdW-DF2, 29 differences between them of over 0.2 eV (0.87 on average) were 58% off, and 86% had the right sign. So rev-vdW-DF2 missed our pass mark (0.2 eV and 25%, with differences under 50% off and 85% right in sign). RPBE met it. Trends between faces are barely tested. No measured case had a halogen, a precursor or a large ligand, or was on Mo or a silicide.", "In all 26 whole reactions that were checked against tabulated enthalpies (of metal halides, carbonyls and RuO₄), all four methods put the way from the gaseous precursor to the film too far uphill, by a mean 1.6 to 1.9 eV a molecule (47% to 57% of the mean size). Their spread doesn't show this error, and how it's shared among the steps is unknown.", "That check is of clean faces. Among spectators only two values were checked, water's binding among O on Ru and CO's barrier to burning among O on Rh (with 0.44 of a layer, against the measured 0.5), and the mean absolute error was 0.18 eV (20% of the mean size) in rev-vdW-DF2, 0.33 (37%) in r²SCAN+rVV10, 0.18 (21%) in optB88-vdW and 0.27 (30%) in RPBE. These are too few for a pass.", "A lower arrangement may exist. A fragment that is no step's reactant has seldom had such a start.", "Of 161 random states and tops on covered faces, a search twice as long from another seed found one lower by over 0.1 eV for 29 (18%), by 1.12 eV at most, and only a higher one for 25. It found one for 1 of the 2 that had none.", "In 14 random cases with no spin in the narrower cells, VASP's r²SCAN+rVV10 gave the saddles' heights over their two ends within 0.008 eV of this program's on average (1.0% of their mean size), and 0.04 eV at worst."], "outcome": "The top is a saddle that was converged on DFT's forces, with a negative curvature along its mode. DFT relaxations from its two sides gave the structures before and after it. Those could stop at 0.05 eV/Å, so either may be a shelf and no true minimum. It's the highest point of a path of several stages, not all of which DFT followed. The reactants are still whole on both sides of this saddle, so it only changes how they're bound. A further search went on from there towards the products, and its top lies 0.51 eV lower in rev-vdW-DF2.", "top_above_the_reactants_eV": {"covered": {"rev-vdW-DF2": 1.52, "r²SCAN+rVV10": 1.5, "optB88-vdW": 1.55, "RPBE": 2.07, "range": "0.57 eV, 34% of their mean size (0.05 eV without RPBE)"}, "clean": {"rev-vdW-DF2": 1.4, "r²SCAN+rVV10": 1.53, "optB88-vdW": 1.24, "RPBE": 1.28}}, "top_above_the_free_molecule_eV": {"covered": {"rev-vdW-DF2": 0.21, "r²SCAN+rVV10": -0.56, "optB88-vdW": 0.0, "RPBE": 5.13, "range": "5.69 eV, 386% of their mean size (0.77 eV without RPBE)", "signs": "differ"}, "clean": {"rev-vdW-DF2": -0.82, "r²SCAN+rVV10": -1.52, "optB88-vdW": -0.98, "RPBE": 2.8}}, "rise_of_the_top_from_the_clean_face_eV": {"rev-vdW-DF2": 1.03, "r²SCAN+rVV10": 0.97, "optB88-vdW": 0.98, "RPBE": 2.33, "range": "1.36 eV, 102% of their mean size (0.06 eV without RPBE)", "signs": "agree"}, "rates": {"about": "By transition-state theory, at kT/h over the highest in free energy of the top and the two sides, with no tunnelling, diffusion or count of equivalent paths. Where two fragments meet, a constant is per site, and is to be multiplied by both coverages. The adsorbate's atoms vibrate harmonically on a rigid slab, with imaginary modes and those under 50 cm⁻¹ raised to that, which understates the entropy of what is loosely bound. They leave out the layer's own vibrations and the entropy of its arrangements. The products apart have no energy here, so no rise to them is counted.", "°C": [200, 300, 400], "forward": {"rev-vdW-DF2_zero_point_change_to_the_top_eV": 0.0, "rev-vdW-DF2_prefactor_over_the_top_at_300_°C_per_s": "2.3e+12", "log10_rate_constant_per_s": {"rev-vdW-DF2": [-3.9, -1.0, 1.0], "r²SCAN+rVV10": [-3.6, -0.8, 1.2], "optB88-vdW": [-4.2, -1.3, 0.8], "RPBE": [-9.7, -5.9, -3.1], "range": [6.1, 5.1, 4.3], "range_without_RPBE": [0.6, 0.5, 0.4]}}, "from_the_gas": {"about": "Of an ideal gas that is trapped at every collision, and then either leaves or takes this step, on 15 sites a nm². It assumes a free way to where the path begins, which may be a ready hole in the layer, so the real chance may be orders of magnitude lower.", "collisions_per_site_and_s_at_10_Pa": [3600.0, 3300.0, 3100.0], "log10_chance_per_collision_if_the_way_in_is_free": {"rev-vdW-DF2": [-12.6, -12.1, -11.8], "r²SCAN+rVV10": [-4.4, -5.4, -6.0], "optB88-vdW": [-10.3, -10.3, -10.2], "RPBE": [-64.9, -55.4, -48.6], "range": [60.5, 50.0, 42.6], "range_without_RPBE": [8.2, 6.7, 5.8]}}}, "in_rev-vdW-DF2": {"apart": {"Ir(acac)3*": "C to 1 Ir (×3); O to 1 Ir (×2)"}, "along_the_path": {"before": {"eV_against_the_top_on_the_structures_mesh": -0.62, "parting_Ir1–O35_Å": 2.0, "bonded": "C to 1 Ir (×4); O to 1 Ir (×2)"}, "top": {"eV_against_the_top_on_the_structures_mesh": 0.0, "parting_Ir1–O35_Å": 2.04, "bonded": "C to 1 Ir (×3); O to 1 Ir (×2)"}, "after": {"eV_against_the_top_on_the_structures_mesh": -1.13, "parting_Ir1–O35_Å": 2.02, "bonded": "Ir to 2 Ir; C to 1 Ir (×3); O to 1 Ir (×2)"}}, "at_the_top": {"bonds_to_the_slab_Å": {"C8–Ir(s)": [2.2], "C10–Ir(s)": [2.15], "O15–Ir(s)": [2.08], "C36–Ir(s)": [2.2], "O43–Ir(s)": [2.15]}, "own_bonds_Å": {"C2–C6": 1.49, "Ir1–O7": 1.99, "C6–O7": 1.28, "C6–C8": 1.45, "C8–C10": 1.51, "C10–C11": 1.51, "Ir1–O15": 2.04, "C10–O15": 1.45, "C16–C20": 1.51, "Ir1–O21": 2.01, "C20–O21": 1.29, "C20–C22": 1.39, "C22–C24": 1.41, "C24–C25": 1.51, "Ir1–O29": 2.04, "C24–O29": 1.28, "C30–C34": 1.5, "Ir1–O35": 2.04, "C34–O35": 1.27, "C34–C36": 1.48, "C36–C38": 1.47, "C38–C39": 1.49, "C38–O43": 1.28}, "bader_charge_e": -0.28, "bader_charges_e": {"Ir1": 1.42, "C2": 0.02, "C6": 0.74, "O7": -1.07, "C8": -0.1, "C10": 0.34, "C11": 0.01, "O15": -0.93, "C16": 0.03, "C20": 0.69, "O21": -1.01, "C22": -0.05, "C24": 0.75, "C25": 0.01, "O29": -1.05, "C30": 0.01, "C34": 0.78, "O35": -1.09, "C36": -0.1, "C38": 0.75, "C39": 0.02, "O43": -1.07}, "work_function_eV": {"the_layer_alone": 4.84, "with_it": 3.43}, "wavenumbers_cm-1": "86i 42i 18 48 61 69 75 94 96 103 114 132 133 160 172 181 186 201 209 217 225 229 240 245 253 261 270 271 284 290 299 305 323 327 358 379 410 416 423 448 452 487 499 534 548 558 604 607 620 638 648 655 688 713 772 773 807 846 880 919 920 931 937 951 959 966 981 993 998 1006 1006 1008 1013 1014 1019 1051 1141 1142 1178 1191 1199 1261 1307 1327 1330 1337 1339 1342 1349 1364 1373 1381 1397 1399 1400 1409 1415 1419 1423 1426 1427 1430 1431 1450 1466 1488 1510 1541 2874 2921 2927 2938 2948 2957 2973 2983 3004 3008 3010 3010 3027 3035 3052 3063 3065 3069 3073 3093 3103", "to_the_nearest_spectators_Å": ["H42–H(l) 1.89", "H9–H(l) 2.02", "H3–H(l) 2.02"], "structure_Å": "Ir1 0.00 0.00 3.08; C2 1.96 -3.73 3.45; H3 2.12 -4.55 2.75; H4 1.49 -4.14 4.36; H5 2.91 -3.25 3.72; C6 1.02 -2.71 2.87; O7 1.27 -1.52 3.26; C8 -0.08 -3.16 2.04; H9 -0.23 -4.23 2.21; C10 -1.42 -2.46 1.94; C11 -2.39 -2.80 3.05; H12 -2.08 -2.28 3.98; H13 -3.41 -2.47 2.80; H14 -2.38 -3.87 3.24; O15 -1.27 -1.02 1.86; C16 -1.45 -1.28 6.89; H17 -1.10 -1.15 7.92; H18 -2.46 -0.87 6.79; H19 -1.52 -2.36 6.67; C20 -0.53 -0.62 5.90; O21 -0.97 -0.72 4.68; C22 0.64 -0.01 6.31; H23 0.88 -0.06 7.37; C24 1.55 0.69 5.49; C25 2.79 1.28 6.11; H26 3.33 1.88 5.38; H27 2.53 1.90 6.98; H28 3.45 0.47 6.47; O29 1.41 0.90 4.24; C30 -2.96 3.20 3.05; H31 -3.69 2.40 3.21; H32 -2.83 3.77 3.99; H33 -3.33 3.90 2.27; C34 -1.63 2.63 2.65; O35 -1.43 1.45 3.09; C36 -0.62 3.57 2.12; H37 -0.83 4.56 2.56; C38 0.74 3.11 2.43; C39 1.45 3.71 3.60; H40 0.97 3.31 4.52; H41 2.51 3.43 3.61; H42 1.33 4.80 3.63; O43 1.17 2.01 1.94; Ir(s) 0.68 -3.09 -0.02; Ir(s) -2.06 -3.04 -0.03; Ir(s) -0.72 -0.67 -0.12; Ir(s) -0.72 3.99 -0.03; Ir(s) 0.69 1.65 -0.12; H(l) 2.15 5.63 2.15; H(l) 0.29 -6.07 2.87; H(l) 4.07 -4.31 2.28"}}, "notes": ["On the clean face, the reactants are still whole on both sides of the saddle, so it only changes how they're bound.", "In RPBE the reactant lies above the free molecule at this structure, so barriers and rates from that state mean little there."], "doubts": ["The barrier to getting through the layer from the gas has no estimate here, and may be what limits this step."], "run_times": ["a search for a fragment's layers with the learned potential PET-MAD (262 atoms): 10,130 s on 16 vCPUs (Intel Xeon).", "anneals by molecular dynamics, and relaxations with a learned potential, and not DFT (185 atoms): 77 s on one shared H100.", "relaxations with a learned potential, and not DFT (185 atoms): 1 s on one shared H100.", "rev-vdW-DF2 relaxation of a slab in our DFT code, 4 runs (185 atoms): 220 to 486 s each on 16 vCPUs (AMD EPYC, Intel Xeon).", "a run of our DFT code that needed more memory, 2 runs (185 atoms): 245 to 381 s each on 16 vCPUs (AMD EPYC, Intel Xeon).", "rev-vdW-DF2 single point on a slab in our DFT code, with a search for lower electronic states, 2 runs (185 to 228 atoms): 1,581 to 1,598 s each on 32 vCPUs (Intel Xeon).", "a search for a fragment's poses with the learned potential PET-MAD (193 atoms): 1,381 s on 16 vCPUs (AMD EPYC).", "a search for a step's saddles with the learned potential PET-MAD, 4 runs (193 to 228 atoms): 3,534 to 8,590 s each on 16 vCPUs (AMD EPYC, Intel Xeon).", "a search for a fragment's poses among spectators with the learned potential PET-MAD (228 atoms): 2,877 s on 16 vCPUs (Intel Xeon).", "rev-vdW-DF2 search for a saddle and its ends in our DFT code, with the learned potential PET-MAD choosing the steps, 2 runs (228 atoms): 2,202 to 2,486 s each on 32 vCPUs (AMD EPYC, Intel Xeon).", "a run of our DFT code that needed more memory (185 atoms): 1,409 s on 32 vCPUs (Intel Xeon).", "rev-vdW-DF2 single point on a slab in our DFT code, with a search for lower electronic states (185 atoms): 744 s on 60 vCPUs (AMD EPYC).", "r²SCAN+rVV10 single point on a slab in our DFT code, with a search for lower electronic states (185 atoms): 1,428 s on 16 vCPUs (AMD EPYC).", "optB88-vdW single point on a slab in our DFT code, with a search for lower electronic states (185 atoms): 340 s on 16 vCPUs (AMD EPYC).", "RPBE single point on a slab in our DFT code, with a search for lower electronic states (185 atoms): 346 s on 16 vCPUs (Intel Xeon).", "rev-vdW-DF2 single point on a slab in our DFT code, with a search for lower electronic states (185 atoms): 249 s on 16 vCPUs (Intel Xeon).", "r²SCAN+rVV10 single point on a slab in our DFT code, with a search for lower electronic states (228 atoms): 649 s on 32 vCPUs (Intel Xeon).", "optB88-vdW single point on a slab in our DFT code, with a search for lower electronic states (228 atoms): 274 s on 32 vCPUs (Intel Xeon).", "RPBE single point on a slab in our DFT code, with a search for lower electronic states (228 atoms): 168 s on 32 vCPUs (Intel Xeon).", "rev-vdW-DF2 force constants of an adsorbate by finite differences in our DFT code, 8 runs (228 atoms): 2,610 to 9,264 s each on 16 vCPUs (AMD EPYC, Intel Xeon)."]}